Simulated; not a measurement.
{"formula": "Na4Pt3TiO8", "space_group": "C2/m", "property": "point defect", "of": {"defect": "O vacancy", "site": ["O", "8j", 0.0395, 0.2603, 0.3245]}, "method": {"name": "r²SCAN supercell at one k-point, searched from several starting structures in PBEsol, corrected for its size, and set against HSE06's band edges", "program": "VASP 6.6.1, with our DFT code for the band edges and the permittivity, and pydefect 0.10.1 for the correction", "known_error": "Seven anion vacancies' levels were 0.6 eV from measured ones on average; formation energies were 0.5 eV off for Schottky and Frenkel pairs, nearly all in halides, and a like calculation of neutral oxygen vacancies was 0.8 eV off."}, "caution": "Some of these results are doubtful; see the notes after them.", "structure": {"cell": {"a": 11.899, "b": 5.984, "c": 6.011, "beta": 114.91}, "sites": [["Na", "2a", 0, 0, 0], ["Na", "2b", 0, 0.5, 0], ["Na", "4f", 0.25, 0.25, 0.5], ["Pt", "2c", 0, 0, 0.5], ["Pt", "4e", 0.25, 0.25, 0], ["Ti", "2d", 0, 0.5, 0.5], ["O", "4i", 0.1839, 0, 0.7488], ["O", "4i", 0.3163, 0, 0.2503], ["O", "8j", 0.0395, 0.2603, 0.3245]], "relaxed_in": "r²SCAN", "starting_structure": "a calculated one from the Alexandria database"}, "values": {"host_band_gap_eV": 2.17, "stable_charges": [0], "further_charges_may_be_stable": true, "transition_levels": [], "formation_energy_with_fermi_level_at_valence_band_top_eV": {"0": 1.55}, "formation_energy_with_fermi_level_in_mid_gap_eV": 1.55, "growth_for_these_energies": {"favours_the_defect": "most", "chemical_potentials_from_elements_at_0_K_eV": {"O": -1.31}, "in_equilibrium_with": ["the phases into which the crystal would decompose, in its place", "elemental Pt", "solid NaPt₃O₄ from the Materials Project", "solid Na₂PtO₃ from the Materials Project"]}, "opposite_growth": {"chemical_potentials_from_elements_at_0_K_eV": {"O": -1.19}, "in_equilibrium_with": ["the phases into which the crystal would decompose, in its place", "solid NaPt₃O₄ from the Materials Project", "solid Na₂PtO₃ from the Materials Project", "solid Na₂TiO₃ from Alexandria", "solid Na₈Ti₅O₁₄ from the Materials Project"], "adds_to_formation_energy_eV": 0.12}}, "ground_state": {"method": "r²SCAN", "program": "our DFT code", "energy_above_hull_meV_per_atom": 88, "magnetic_order": "none"}, "notes_on_the_results": {"notes": ["Charges from +2 to −2 were calculated, in a supercell of 80 atoms whose images lie 10.5 Å apart. There, at one mean-value k-point, away from Γ, VASP relaxed 13 defect structures with PBEsol, and then, with r²SCAN, the best at each charge that the defect held. A relaxation stops, often at its first step in the second functional, once it is predicted to gain under 4 meV more in the first or 8 meV in the second, and that gain is counted. One that runs out of steps may have up to 50 meV left. The size correction (after Kumagai and Oba) uses a static permittivity of 10 to 25 by axis. Of three sites it is on the one that is lowest at a charge of 0, by 0.19 and 0.27 eV in PBEsol. Its other charges were started only there, and on another site its levels may differ.", "Aligned by the mean electrostatic potential, HSE06's valence-band top lies 0.77 eV below r²SCAN's, and its conduction-band bottom 0.41 eV above r²SCAN's, whose gap is 0.99 eV with the supercell's settings. These values leave out spin–orbit coupling, which narrows the ground state's gap by 0.02 eV. Unless it is said below, a deep level stays put while those edges move, so its depth changes by that edge's shift.", "At a charge of 0, its nearest Ti (at first 1.95 Å away) moves about 0.25 Å outwards, its nearest Pt (at first 2.04 Å away) moves about 0.2 Å inwards, and its 2 nearest Na (at first 2.27 to 2.30 Å away) move by under 0.05 Å on average. At a charge of −2, its nearest Ti (at first 1.95 Å away) moves about 0.35 Å outwards, its nearest Pt (at first 2.04 Å away) moves about 0.15 Å inwards, and its 2 nearest Na (at first 2.27 to 2.30 Å away) move about 0.05 Å outwards.", "These energies put the crystal 88 meV per atom above its competing phases of other formulas, so it is taken as level with them, which narrows the chemical potentials' range or fixes them.", "These further numbers aren't settled. With a calculated band mass of 1.4 free-electron masses, a hydrogen-like model would bind the hole at a charge of −1 by roughly 0.28 eV, though it doesn't hold for so tight an orbit.", "At a charge of −2, but for the move of the conduction-band bottom to HSE06's, electrons are bound hardly more deeply than in the perfect crystal, if at all, and may lie on the host. So that charge isn't counted. A separate search, for the crystal's doping limits, found this defect lower, with a formation energy at the valence-band top of 2.98 eV at a charge of −1, though perhaps on another site. So a stable charge or a level may be missing or wrong here. Whether a charge more negative than 0 is stable isn't known, since that turns on an energy that this method can't give.", "These numbers aren't settled, and are only for information. With the Fermi level at the valence-band top, the formation energy came out at 4.88 eV at a charge of −2. Counted from the valence-band top, the runs put the level (0/−2) at 1.66 eV.", "O₂ is taken as no richer than at 1000 K and 1 bar, and all else is at 0 K. No growth is in equilibrium with so unstable a crystal. Its own atoms' chemical potentials are on average 0.09 eV higher than those that are used, and one element's may be many times that, which would shift the formation energies, but not the levels.", "The remaining notes are on the crystal's structure and ground state.", "In our tests on compounds of Rh, Ir, Pd, Pt or Au with oxygen or a halogen, so narrow a gap in r²SCAN was typically 45 to 65% narrower than HSE06's, which may itself be too wide."]}, "run_times": {"this_property": ["Our DFT code, r²SCAN single point (16 atoms, 48 k-points): 20 s on 4 vCPUs (Intel Xeon).", "Our DFT code, HSE06 single point with band energies (16 atoms, 100 k-points, bands at 1 k-point): 60 s on 16 vCPUs (AMD EPYC).", "Our DFT code, r²SCAN single point with band energies (16 atoms, 5×5×5 k-mesh, bands at 4 k-points): 26 s on 4 vCPUs (Intel Xeon).", "Our DFT code, r²SCAN DFPT Γ-point phonons, permittivity and Born charges with their ground state (16 atoms, 120 k-points, further k-points of its own for the field's response): 77 s on 16 vCPUs (AMD EPYC).", "pydefect, finite-size charge corrections, 10 runs: 2 to 3 s each on 4 vCPUs (AMD EPYC), summing to 27 s.", "Its runs, timed or not, include those on the perfect crystal, and any on an element, but not those behind its hull of competing phases."]}}